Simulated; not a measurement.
{"formula": "Hf6AuSn2", "space_group": "P-62m", "property": "electric field gradients and quadrupole couplings", "method": {"name": "r²SCAN", "program": "dft", "known_error": "These runs use's own PAW data, which differ from the ground state's."}, "notes": ["The gradients are for atoms at rest. Vzz is the tensor's principal value of largest size. A coupling is the size of eQVzz/h, for the isotope's tabulated quadrupole moment Q (Stone, IAEA, INDC(NDS)-0833, 2021). A site's number counts its element's sites in the structure's order.", "Spin–orbit coupling is left out, which can move the gradients at and beside Hf, Au and Sn. In our tests it moved some heavy elements' by next to nothing, and Bi's in Bi₂Se₃ by over half."], "caution": "Some of these results are doubtful; see the notes after them.", "values": {"sites": {"Hf1": {"Vzz_1e21_V_per_m2": 14.1, "asymmetry": 0.14, "isotope": "177Hf", "quadrupole_coupling_size_MHz": 1151, "highest_NQR_line_MHz": 246}, "Hf2": {"Vzz_1e21_V_per_m2": 7.64, "asymmetry": 0.75, "isotope": "177Hf", "quadrupole_coupling_size_MHz": 623, "highest_NQR_line_MHz": 126}, "Au": {"Vzz_1e21_V_per_m2": 27.4, "asymmetry": 0.0, "Vzz_axis": "along c", "isotope": "197Au", "quadrupole_coupling_size_MHz": 363, "highest_NQR_line_MHz": 181}, "Sn": {"Vzz_1e21_V_per_m2": 10.4, "asymmetry": 0.0}}}, "structure": {"cell": {"a": 7.858, "c": 3.625}, "sites": [["Hf", "3f", 0.3993, 0, 0], ["Hf", "3g", 0.7403, 0, 0.5], ["Au", "1a", 0, 0, 0], ["Sn", "2d", "1/3", "2/3", 0.5]], "relaxed_in": "r²SCAN", "starting_structure": "a calculated one from the Alexandria database"}, "ground_state": {"method": "r²SCAN", "program": "dft", "energy_above_hull_meV_per_atom": 17, "magnetic_order": "none"}, "notes_on_the_results": {"notes": ["By Löwdin's projections in the DFT code, Au's d orbitals hold 9.34 electrons, and dxy + dx²−y² − (dxz + dyz)/2 − dz² is +0.02, with z along the axis of Vzz. These counts move charge from anions to cations, so they compare only between sites with like neighbours, and to about 0.03 electron. A positive imbalance makes Vzz more positive, but uneven p orbitals, which aren't counted, often outweigh it.", "The gradient at Au is less sure than the known error says. Those of linear gold(I) were 11 to 38% too small, and those of square-planar gold(III) up to 1.9 mm/s off, most of all where the measured one is near zero.", "At Hf1, Hf2 and Sn, a coarser mesh of k-points may change the gradient by up to a quarter, or by 0.04 × 10²¹ V/m² where it is small."]}, "run_times": {"this_property": ["r²SCAN single point with electric field gradients (9 atoms, 2,783 k-points): 3.3 min on 4 vCPUs (Intel Xeon).", "r²SCAN single point with electric field gradients on a coarser k-mesh as a check (9 atoms, 1,152 k-points): 31 s on 4 vCPUs (AMD EPYC).", "r²SCAN single point (9 atoms, 686 k-points): 98 s on 4 vCPUs (Intel Xeon).", "Together these used 22 vCPU-minutes."]}}